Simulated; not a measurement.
{"series": "On the (111) face of a bixbyite oxide, a metal atom takes 2 acac", "what_changes": "the compound", "about": "These values are gathered from the members' own records, and the series may have further members that aren't given here. A pair of members is compared in the methods that have both. The methods disagree on it if two put it in opposite orders, each by more than any stated margin, and it's otherwise too close to tell if one is within that margin. Signs are counted likewise. A percentage is null where the mean size is within the margin. Agreement between methods doesn't show that they're right.", "quantities": [{"quantity": "the energy to take up the last ligand from its acid, in eV", "methods_and_checks": ["A model of a step in thermal atomic layer etching. Materials and reagents are varied systematically, so this pair needn't be a known or workable etch. Each value is the energy of its equation's right side less the left, so a large positive one is a very unfavourable step. What isn't in square brackets is a gas. Each gas is the one written molecule, though some would condense or form dimers, as those of Al and Ga do strongly. Plane-wave PAW DFT, with no zero-point terms. Learned potentials proposed the structures, r²SCAN+rVV10 converged them, and any other method is a single point on those. RPBE has no dispersion term, so can put a state that dispersion binds, as it does a large adsorbed molecule, far too high. This sort missed our check against whether acetylacetone etches oxide powders continuously, a little or not at all, which tests only an order. Over 9 cases, the energy of an atom's whole removal from one flat face in r²SCAN+rVV10 put 7 of 20 like pairs (35%) in the measured order, where the mark was 75% and chance gives 50%. So these energies alone don't tell which oxides an acid etches. No other acid was tested. Split afterwards, 4 of 6 pairs of one valence were right, but only 3 of the other 14. The likely reason is that these energies lack the entropy of the gas that is used up, and so favour a metal that takes more ligands. With two or more ligands on the atom, one search alone can miss a far lower form. "], "members": [{"member": "In₂O₃", "note": "[In with 1 acac, 1 H] + Hacac → [In with 2 acac, 2 H]. With 1 acac, a ligand is mainly bonded to a neighbouring In atom. With 2 acac, 1 of the surface's own O has changed site. That state's energy includes this, on which the methods can differ much. acac is acetylacetonate. By a learned potential, the surface with 2 acac on its In atom and 2 H on its O atoms is metastable by about 1.1 eV.", "r²SCAN+rVV10": -1.39, "HSE06-D3(BJ)": -1.33, "rev-vdW-DF2": -0.85, "RPBE": 0.55, "ωB97M-V": -1.52}, {"member": "Sc₂O₃", "note": "[Sc with 1 acac, 1 H] + Hacac → [Sc with 2 acac, 2 H]. With 1 acac, 1 of the surface's own O has changed site. That state's energy includes this, on which the methods can differ much. With 2 acac, 1 of the surface's own O has changed site. That state's energy includes this, on which the methods can differ much. With 2 acac, a ligand is mainly bonded to a neighbouring Sc atom. acac is acetylacetonate. By a learned potential, the surface with 2 acac on its Sc atom and 2 H on its O atoms is metastable by about 0.6 eV.", "r²SCAN+rVV10": -1.9, "HSE06-D3(BJ)": -2.03, "rev-vdW-DF2": -1.47, "RPBE": 0.0, "ωB97M-V": -2.06}, {"member": "Y₂O₃", "note": "[Y with 1 acac, 1 H] + Hacac → [Y with 2 acac, 2 H]. With 2 acac, 1 of the surface's own O has changed site. That state's energy includes this, on which the methods can differ much. acac is acetylacetonate. By a learned potential, the surface with 2 acac on its Y atom and 2 H on its O atoms is metastable by about 0.6 eV.", "r²SCAN+rVV10": -2.56, "HSE06-D3(BJ)": -2.54, "rev-vdW-DF2": -2.23, "RPBE": -1.04, "ωB97M-V": -2.71}], "agreement": {"margin": 0.03, "all methods but RPBE": {"on_each_member's_sign": {"agree": 3, "disagree": 0}, "on_each_pair's_order": {"agree": 3, "disagree": 0}}, "all methods": {"on_each_member's_sign": {"agree": 1, "disagree": 1, "too_close_to_tell": 1}, "on_each_pair's_order": {"agree": 3, "disagree": 0}}, "HSE06-D3(BJ) against r²SCAN+rVV10": {"on_each_member's_sign": {"agree": 3, "disagree": 0}, "on_each_pair's_order": {"agree": 3, "disagree": 0}, "mean_difference": -0.0167, "mean_absolute_difference_as_percent_of_the_mean_size": 3.6, "mean_absolute_difference_in_changes_between_members_as_percent_of_their_mean_size": 16.2}, "rev-vdW-DF2 against r²SCAN+rVV10": {"on_each_member's_sign": {"agree": 3, "disagree": 0}, "on_each_pair's_order": {"agree": 3, "disagree": 0}, "mean_difference": 0.433, "mean_absolute_difference_as_percent_of_the_mean_size": 22.2, "mean_absolute_difference_in_changes_between_members_as_percent_of_their_mean_size": 17.9}, "ωB97M-V against r²SCAN+rVV10": {"on_each_member's_sign": {"agree": 3, "disagree": 0}, "on_each_pair's_order": {"agree": 3, "disagree": 0}, "mean_difference": -0.147, "mean_absolute_difference_as_percent_of_the_mean_size": 7.5, "mean_absolute_difference_in_changes_between_members_as_percent_of_their_mean_size": 2.6}, "RPBE against r²SCAN+rVV10": {"on_each_member's_sign": {"agree": 1, "disagree": 1, "too_close_to_tell": 1}, "on_each_pair's_order": {"agree": 3, "disagree": 0}, "mean_difference": 1.79, "mean_absolute_difference_as_percent_of_the_mean_size": 91.6, "mean_absolute_difference_in_changes_between_members_as_percent_of_their_mean_size": 35.9}}}]}